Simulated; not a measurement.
{"formula": "Rb3SiPo3", "space_group": "C2/m", "property": "relaxed structure and formation energy", "method": {"name": "r²SCAN+rVV10", "program": "our DFT code", "known_error": "On compounds with a large volume per atom in our tests, it missed measured formation enthalpies by 0.06 eV per atom and volumes by 1.7% on average."}, "notes": ["A learned potential took the relaxation's first steps, and DFT finished it. No distortion of lower symmetry was looked for, except any that an order of spins or orbitals brings, so the crystal may be unstable against one.", "The values with spin–orbit coupling rest on a further run, with no atom moved. All the others leave it out. In our tests on six compounds, our DFT code and VASP differed by 0.01 eV per atom on average in the coupling's effect on the formation energy.", "The hull is built from a list of measured and predicted phases of these elements, in the same method. Most of those were relaxed by a learned potential and then loosely by DFT, which in a few left the potential's cell as it was.", "Without spin–orbit coupling, which lowers free atoms of Tl, Pb, Bi and Po, the cohesive energy is too high.", "The density takes Po's mass number as 209.", "A label such as Rb1 counts that element's sites, in the structure's order.", "Nearly all the compounds of Po from which the hull is built are copies of like elements' compounds, so a missing competing phase is likelier than usual.", "Polonium has no stable isotope, so this crystal is radioactive.", "Without spin–orbit coupling, the gap in r²SCAN+rVV10 of a compound of Pb, Bi or Po can be far wider than the real one, as it is in PbTe and Bi₂Te₃.", "With spin–orbit coupling a gap in r²SCAN+rVV10 is usually too narrow, so it needn't be nearer the real one than the gap without."], "caution": "Some of these results are doubtful; see the notes after them.", "values": {"formation_energy_eV_per_atom": -0.791, "energy_above_hull_meV_per_atom": 0, "cohesive_energy_eV_per_atom": 2.88, "band_gap_eV": 1.49, "gap_is_direct": false, "least_direct_gap_eV": 1.77, "density_g_per_cm3": 5.09, "volume_Å3_per_atom": 42.51, "magnetic_order": "none", "formation_energy_with_spin_orbit_eV_per_atom": -0.722, "band_gap_with_spin_orbit_eV": 1.18, "least_direct_gap_with_spin_orbit_eV": 1.38, "dimensions_of_bonding": 3, "is_polar": false, "nearest_neighbours_Å": {"Si–Si": 2.42, "Si–Po": 2.63, "Rb–Po": 3.64}, "neighbours": {"Rb1": "6 Po (2 at 3.64, 2 at 3.76 and 2 at 3.94 Å), 2 Si at 4.24 Å and 4 Rb (2 at 4.37 and 2 at 4.58 Å) [2 more Si at 4.81 Å]", "Rb2": "6 Po (2 at 3.66, 2 at 3.70 and 2 at 3.90 Å) and 5 Rb (2 at 4.37 and 3 at 4.51 Å)", "Rb3": "6 Po at 3.69 to 3.90 Å, 5 Rb (1 at 3.99, 2 at 4.51 and 2 at 4.58 Å) and 1 Si at 4.25 Å [1 more Si at 4.61 Å]", "Si": "1 Si at 2.42 Å and 3 Po (2 at 2.63 and 1 at 2.65 Å)", "Po1": "1 Si at 2.65 Å and 6 Rb (1 at 3.69, 2 at 3.76 and 3 at 3.90 Å)", "Po2": "1 Si at 2.63 Å and 6 Rb at 3.64 to 3.94 Å"}, "lowest_mixture_of_other_formulas": [{"formula": "RbPo", "space_group": "Pbam", "share_of_atoms": 0.857, "formation_energy_eV_per_atom": -0.9, "structure_is_by_analogy": true}, {"formula": "Si", "share_of_atoms": 0.143}], "energy_above_that_mixture_meV_per_atom": -19}, "structure": {"cell": {"a": 10.056, "b": 14.291, "c": 9.215, "beta": 115.99}, "sites": [["Rb", "4e", 0.25, 0.25, 0], ["Rb", "4h", 0, 0.1577, 0.5], ["Rb", "4i", 0.292, 0, 0.3278], ["Si", "4i", 0.3961, 0, 0.8675], ["Po", "4i", 0.1392, 0, 0.8832], ["Po", "8j", 0.0957, 0.3502, 0.2944]], "relaxed_in": "r²SCAN+rVV10", "before_relaxation": {"source": "a guess, made by putting other elements into another crystal's structure, with its cell estimated from like compounds, by learned potentials and a fit to DFT's volumes", "space_group": "C2/m", "cell": {"a": 10.145, "b": 14.512, "c": 9.293, "beta": 116.76}, "sites": [["Rb", "4e", 0.25, 0.25, 0], ["Rb", "4h", 0, 0.1616, 0.5], ["Rb", "4i", 0.2874, 0, 0.3238], ["Si", "4i", 0.3963, 0, 0.8664], ["Po", "4i", 0.1436, 0, 0.8823], ["Po", "8j", 0.0949, 0.3539, 0.2941]]}}, "notes_on_the_results": {"notes": ["The formation energy is relative to bcc Rb, diamond Si and simple cubic Po.", "Another structure of this formula, one built by analogy with a form of Na₃SiTe₃, in space group P2_1/c, is level with the crystal, and has nearly the same volume.", "The relaxed crystal is itself among the listed phases, one built by analogy with a form of K₃SiTe₃.", "No moments survive from a start with parallel spins.", "The band gap is indirect, from the zone-boundary point k = (0, 1, 0) to a point near k = (0.33, 0, 0.33). The least direct gap lies at a point near k = (0.36, 0, 0.3). Here k is in the reciprocal axes of the conventional cell."]}, "run_times": {"relaxation_and_ground_state": ["The learned potential PET-MAD, first guess at the structure, which DFT may not use (14 atoms): 15 s on 4 vCPUs (AMD EPYC).", "Our DFT code, r²SCAN+rVV10 single point (14 atoms, 3×3×3 k-mesh, spin-polarised): 40 s on 16 vCPUs (Intel Xeon).", "Our DFT code, r²SCAN+rVV10 single point (14 atoms, 16 k-points): 23 s on 4 vCPUs (AMD EPYC).", "Our DFT code, r²SCAN+rVV10 relaxation, 2 runs (14 atoms): 52 s (84 k-points, 2 steps) and 2.7 min (3×3×3 k-mesh, 16 steps) on 16 vCPUs (Intel Xeon).", "Our DFT code, r²SCAN+rVV10 single point with band energies, 3 runs (14 atoms, 3×3×3 k-mesh): from 16 s (bands at 39 k-points) to 31 s (bands at 58 k-points) on 16 vCPUs, summing to 74 s.", "Our DFT code, r²SCAN+rVV10+SOC single point with band energies, 2 runs (14 atoms, 16 k-points): 2.8 min (bands at 12 k-points) and 34 min (with a search for the band edges over many further k-points) on 16 vCPUs (Intel Xeon).", "Together these used 11 vCPU-hours."]}}